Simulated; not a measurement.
{"formula": "Tl2CeAs2O6", "space_group": "C2/m", "property": "refractive index and optical absorption", "method": {"name": "r²SCAN+rVV10 by independent particles, moved to HSE06's gap, without excitons, local fields, phonons or spin–orbit coupling", "program": "dft", "known_error": "In our tests on 54 crystals with direct gaps over 1.2 eV, it missed the refractive index measured below the gap by 3% on average, while Abbe numbers were about a quarter too high, and absorption near the edge was often only half the measured."}, "notes": ["The onsets share the error of HSE06's gap. In our three tests on gaps that end in an empty f level, HSE06 without spin–orbit coupling lay 0 to 1.1 eV above the measured optical gap.", "Coordinates of k are in the reciprocal axes of the conventional cell."], "caution": "Some of these results are doubtful; see the notes after them.", "values": {"refractive_index_at_long_wavelengths": 2.28, "electronic_permittivity": 5.21, "refractive_index_at_589_nm": 2.48, "refractive_index_at_589_nm_by_polarisation": {"at 5° from c": 2.4, "nearly perpendicular to the bc plane": 2.48, "along b": 2.56}, "birefringence_at_long_wavelengths": 0.132, "birefringence_at_589_nm": 0.166, "abbe_number": null, "onset_of_direct_absorption_at_1_per_μm_eV": 2.24, "onset_above_band_gap_eV": 0.29, "onset_of_direct_absorption_at_10_per_μm_eV": 3.09, "direct_absorption_at_589_nm_per_μm": 0.15, "efficiency_of_an_ideal_solar_cell_0.5_μm_thick_by_direct_absorption_percent": 15.6}, "structure": {"cell": {"a": 9.371, "b": 5.969, "c": 7.155, "beta": 108.8}, "sites": [["Tl", "4i", 0.2237, 0, 0.6518], ["Ce", "2a", 0, 0, 0], ["As", "4i", 0.4052, 0, 0.262], ["O", "4i", 0.2495, 0, 0.0448], ["O", "8j", -0.0162, 0.275, 0.7766]], "relaxed_in": "r²SCAN+rVV10", "starting_structure": "a calculated one from the Alexandria database"}, "ground_state": {"method": "r²SCAN+rVV10", "program": "dft", "energy_above_hull_meV_per_atom": 51, "magnetic_order": "none"}, "notes_on_the_results": {"notes": ["Every transition is moved up by 1.08 eV, which makes the least direct gap 1.97 eV, as in HSE06. That is also its band gap, to within 0.02 eV.", "The transition across r²SCAN+rVV10's least direct gap, at the zone-boundary point k = (1, 0, 0), is forbidden or nearly so: its Kane energy 2|p|²/m is under 0.01 eV. The first transition at that point whose mean Kane energy is 1 eV or more lies 2.37 eV higher.", "Some polarisation reaches 1 per μm at 2.19 eV, and at 2.33 eV all of them do, a spread of 0.14 eV. The first polarisation lies at 42° from a and the last at 21° from c, 87° apart.", "Up to 9 eV, the mean ε₂, smoothed by 0.1 eV, has peaks of 2.6 at 3.7 eV, 5.6 at 5.7 eV and 6.3 at 6.7 eV.", "Light of 589 nm lies above the direct gap, so the index there is the real part of a complex one, which we haven't tested and which can change fast with the wavelength. The mean index rises by 0.2017 from 656 to 486 nm, for an Abbe number of 7.4, which doesn't count, since the crystal absorbs at or near those wavelengths.", "Sunlight (AM1.5G) offers 15.5 mA/cm² above the band gap of 1.96 eV, of which a film 500 nm thick on a mirror, with no reflection at its front, absorbs 10.3. With only the radiative loss of a perfect absorber with that gap, a film's efficiency would be 15.6%. That is as uncertain as the absorption near the edge.", "The shift exceeds the gap that it corrects, so the strength of the absorption near the edge is uncertain. Local fields would lower the index and the absorption most for light polarised perpendicular to its layers. In our tests on four layered semiconductors, that index less the one within the layers was 0.2 to 0.6 too high, so a large birefringence may be half the real one, and a small one many times too small or of the wrong sign. If p, d or f levels of Tl form a band edge, spin–orbit coupling mixes them, which can brighten a weak or forbidden transition, though not one that parity forbids, and can shrink the spread between polarisations. r²SCAN+rVV10 misplaces the f levels of Ce, so the transitions from or to them are unreliable.", "Spin–orbit coupling, which is left out, narrows the least direct gap by 0.11 eV, and may move the onsets by as much.", "The remaining notes are on the crystal's structure and ground state.", "The crystal's relaxation moved far from the starting structure.", "At its size, the gap in r²SCAN+rVV10 is typically 20 to 40% too narrow, by our tests, and can be under half the real one."]}, "run_times": {"this_property": ["HSE06 single point with band energies (11 atoms, 72 k-points, bands at 2 k-points): 1.9 min on 16 vCPUs (Intel Xeon).", "r²SCAN+rVV10 single point with independent-particle optics (11 atoms, 192 k-points, 103 bands, k·p interpolation between the k-points): 26 s on 16 vCPUs (Intel Xeon).", "r²SCAN+rVV10 single point with independent-particle optics (11 atoms, 192 k-points, 1 k-point for the optics, 28 empty bands): 10 s on 16 vCPUs (AMD EPYC).", "Together these used 39 vCPU-minutes."]}}